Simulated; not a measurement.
{"formula": "VFeSb", "space_group": "F-43m", "property": "relaxed structure and formation energy", "method": {"name": "r²SCAN", "program": "dft", "known_error": "On magnetic metals in our tests, it missed measured formation enthalpies by 0.08 eV per atom and volumes by 2% on average."}, "notes": ["A learned potential took the relaxation's first steps, and DFT finished it. No distortion of lower symmetry was looked for, except any that an order of spins or orbitals brings, so the crystal may be unstable against one.", "The values with spin–orbit coupling rest on a further run, with no atom moved and the spins started along c. All the others leave it out.", "The hull is built from a list of measured and predicted phases of these elements, in the same method. Most of those were relaxed by a learned potential and then loosely by DFT, which in a few left the potential's cell as it was.", "In our tests the cohesive energies of 22 transition metals missed by 0.4 eV per atom on average, and a compound carries its elements' errors in proportion.", "The relaxed crystal is itself among the listed phases, one from the Materials Project.", "r²SCAN puts the magnetic metals Cr, Fe and Co too low in energy beside many of their compounds, so one that has been made can seem unstable, most of all where that element is among its competing phases. In our tests, the formation energies of CoSb, Co₂P, Zr₂Co, HfCo₂, FeGe, FeSi and Cr₃Si lay about 0.1 to 0.2 eV per atom above measured ones, but those of Pt's alloys with Cr or Fe (CrPt₃, FePt, FePt₃ and Fe₃Pt) lay about as far below.", "r²SCAN can give a metal moments that are too large, or that the real one lacks, and can choose the wrong order.", "r²SCAN's large moments on V made several metals' volumes over 5% too large in our tests."], "caution": "Some of these results are doubtful; see the notes after them.", "values": {"formation_energy_eV_per_atom": -0.125, "energy_above_hull_meV_per_atom": 66, "cohesive_energy_eV_per_atom": 4.09, "band_gap_eV": 0.0, "states_at_fermi_level_per_eV_per_atom": 0.22, "unenhanced_sommerfeld_coefficient_mJ_per_K2_per_mol_of_atoms": 0.51, "density_g_per_cm3": 7.56, "volume_Å3_per_atom": 16.74, "magnetic_order": "ferrimagnetic", "kind_of_order_is_decided_in_this_method": true, "net_moment_μB_per_formula_unit": 0.0, "formation_energy_with_spin_orbit_eV_per_atom": -0.123, "band_gap_with_spin_orbit_eV": 0.0, "states_at_fermi_level_with_spin_orbit_per_eV_per_atom": 0.22, "dimensions_of_bonding": 3, "is_polar": false, "nearest_neighbours_Å": {"Fe–Sb": 2.54, "V–Fe": 2.54}, "neighbours": {"V": "4 Fe at 2.54 Å and 6 Sb at 2.93 Å", "Fe": "4 Sb at 2.54 Å and 4 V at 2.54 Å", "Sb": "4 Fe at 2.54 Å and 6 V at 2.93 Å"}, "lowest_mixture_of_other_formulas": [{"formula": "VFe7", "space_group": "I4/mmm", "share_of_atoms": 0.381, "formation_energy_eV_per_atom": -0.08, "structure_is_from": "our own calculations"}, {"formula": "V3Sb4", "space_group": "C2/m", "share_of_atoms": 0.333, "formation_energy_eV_per_atom": -0.247, "structure_is_from": "Alexandria"}, {"formula": "VSb", "space_group": "Cmcm", "share_of_atoms": 0.286, "formation_energy_eV_per_atom": -0.275, "structure_is_from": "the Materials Project"}], "energy_above_that_mixture_meV_per_atom": 66}, "structure": {"cell": {"a": 5.856}, "sites": [["V", "4a", 0, 0, 0], ["Fe", "4c", 0.25, 0.25, 0.25], ["Sb", "4b", 0.5, 0.5, 0.5]], "relaxed_in": "r²SCAN", "before_relaxation": {"source": "a calculated one from the Materials Project", "space_group": "F-43m", "cell": {"a": 5.754}, "sites": [["V", "4a", 0, 0, 0], ["Fe", "4c", 0.25, 0.25, 0.25], ["Sb", "4b", 0.5, 0.5, 0.5]]}}, "measured": ["The measured thermal conductivity of the lattice is 13 W/(m K), at 300 K (quoted by Toher et al., arXiv:1407.7789, 2014)."], "notes_on_the_results": {"notes": ["The states at the Fermi level are averaged over about 0.1 eV. Its bands overlap so little that this average may be what gives it most of them, so they and the Sommerfeld coefficient are only rough.", "The formation energy is relative to bcc V, ferromagnetic bcc Fe and rhombohedral Sb.", "Learned potentials relaxed some other structures of this formula and put them higher, and DFT didn't calculate them, so one may still be lower. Of those with another symmetry than this one, the nearest is in space group P6_3/mmc, and is estimated to lie about 275 meV per atom higher.", "It has no gap, as the valence and conduction bands overlap, by at least 0.19 eV.", "With spin–orbit coupling it has no gap, as the valence and conduction bands, of both spins together, overlap by at least 0.21 eV. Without it there is none, as they overlap by at least 0.19 eV. The two overlaps come from different k-points, so a change in them needn't all be the coupling's."]}, "run_times": {"relaxation_and_ground_state": ["r²SCAN single point, 15 runs: from 3 s (3 atoms, 9×9×9 k-mesh) to 3.2 min (6 atoms, 512 k-points, spin-polarised, light settings) on 4 vCPUs (AMD EPYC), summing to 12 min.", "r²SCAN single point (12 atoms, 256 k-points, spin-polarised, light settings): 2.0 min on 16 vCPUs (AMD EPYC).", "r²SCAN relaxation, 2 runs (3 atoms, 9×9×9 k-mesh): 19 s (7 steps) and 54 s (spin-polarised, 5 steps) on 4 vCPUs (AMD EPYC).", "r²SCAN relaxation (3 atoms, 16×16×16 k-mesh, spin-polarised, 3 steps): 31 s on 16 vCPUs (AMD EPYC).", "r²SCAN single point with band energies, 4 runs (3 atoms, 16×16×16 k-mesh, spin-polarised): from 50 s (bands at 21 k-points) to 83 s (bands at 468 k-points) on 4 vCPUs (AMD EPYC), summing to 4.2 min.", "r²SCAN single point with density of states (3 atoms, 14×14×14 k-mesh, spin-polarised): 44 s on 4 vCPUs (AMD EPYC).", "r²SCAN+SOC single point with density of states (3 atoms, 14×14×14 k-mesh): 78 s on 16 vCPUs (AMD EPYC).", "r²SCAN+SOC single point with band energies (3 atoms, 14×14×14 k-mesh, bands at 16 k-points): 3.3 min on 4 vCPUs (AMD EPYC).", "Together these used 2.4 vCPU-hours."]}}